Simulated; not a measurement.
{"formula": "Au", "space_group": "Fm-3m", "property": "relaxed structure and ground state", "method": {"name": "LAK", "program": "VASP 6.6.1", "in_general": "The crystal is relaxed with density functional theory in VASP, a plane-wave PAW code, using LAK, a meta-GGA functional, with spin. DFT starts from a learned potential's guess (PET-MAD or PET-OMat) where that lies near the starting structure, and from the starting structure too where the guess goes far. A few collinear magnetic orders are tried wherever a moment survives, and the relaxation keeps the starting symmetry unless such an order lowers it. All this is at 0 K, for perfectly ordered crystals, without zero-point energy, spin–orbit coupling, a Hubbard U or long-range dispersion forces. VASP gives the energies, forces and stresses, and our own optimiser moves the atoms and the cell, with the stress corrected for the finite cutoff."}, "values": {"volume_Å3_per_atom": 19.24, "density_g_per_cm3": 17.0, "formation_energy_eV_per_atom": 0.0, "band_gap_eV": 0.0, "magnetic_order": "none"}, "structure": {"cell": {"a": 4.254}, "sites": [["Au", "4a", 0, 0, 0]], "relaxed_in": "LAK", "starting_structure": "a measured one from the Crystallography Open Database", "before_relaxation": {"space_group": "Fm-3m", "cell": {"a": 4.072}, "sites": [["Au", "4a", 0, 0, 0]]}}, "measured": ["Measured at 293 K: a = 4.072 Å (Suh et al., Journal of Materials Science, 1988; COD 9013035). The relaxed volume is 14.0% larger."], "notes_on_the_results": {"notes": ["Relaxed Au: space group Fm-3m, 1 atom in the primitive cell, 19.24 Å³ per atom, 17.00 g/cm³", "Neighbours: Au has 12 Au at 3.01 Å [cuboctahedron].", "Formation energy: 0.000 eV per atom, from fcc Au (space group Fm-3m).", "Magnetism: no moments. No lower state came from starting with parallel spins.", "Band gap (LAK): none, so it is a metal. The density of states at the Fermi level, averaged over about 0.1 eV, is 0.28 per eV per atom."]}, "run_times": {"this_calculation": ["VASP, LAK single point, 3 runs (1 atom, light settings): from 10 s (2,000 k-points) to 32 s (7×7×7 k-mesh, spin-polarised) on 4 vCPUs (AMD EPYC), summing to 59 s.", "The learned potential PET-OMat, finite-difference Hessian to precondition DFT's relaxation, 2 runs (1 atom): 9 s each on 4 vCPUs (AMD EPYC).", "VASP, LAK relaxation, 2 runs (1 atom): 54 s (14×14×14 k-mesh, 4 steps) and 54 s (18×18×18 k-mesh, 3 steps) on 4 vCPUs (AMD EPYC).", "VASP, LAK single point with band energies (1 atom, 13×13×13 k-mesh, bands at 182 k-points): 28 s on 4 vCPUs (AMD EPYC).", "Together these used 14 vCPU-minutes."]}}